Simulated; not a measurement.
{"formula": "LaRhGa3", "space_group": "Cmcm", "property": "Bader charges", "method": {"name": "r²SCAN, with Bader's analysis of the density", "program": "our DFT code", "known_error": "In our tests on over 100 crystals, our DFT code's and VASP's mean charges of an element differed by 0.01 e in the median, and by about 0.3 e at most, in perchlorates, where our DFT code's match a calculation with all the electrons."}, "notes": ["Sites are numbered by element in the order of the structure's list, and are given only where an element's atoms differ by 0.05 e or more.", "A Bader charge is not an oxidation state: in a salt it's usually smaller, and in an alloy it also counts how the atoms share the space.", "Our own script averages the atoms' charges, and gives any maximum of the density on a bond between two like atoms of a non-metal or metalloid to those atoms.", "Electrons between the atoms, as in an electride, count as an atom's unless the density has a maximum there."], "structure": {"cell": {"a": 6.421, "b": 10.323, "c": 5.868}, "sites": [["La", "4c", 0, 0.2325, 0.25], ["Rh", "4c", 0, 0.9019, 0.25], ["Ga", "4c", 0, 0.6641, 0.25], ["Ga", "8e", 0.2772, 0, 0]], "relaxed_in": "r²SCAN", "starting_structure": "a calculated one, made by putting other elements into a structure from the Materials Project or the Crystallography Open Database and relaxing it with the learned potential PET-OMat"}, "values": {"mean_charges_e": {"La": 1.54, "Rh": -1.03, "Ga": -0.17}, "charges_of_unlike_sites_e": {"Ga1": -0.4, "Ga2": -0.05}, "mean_basin_volumes_Å3": {"La": 21.9, "Rh": 21.8, "Ga": 17.9}}, "ground_state": {"method": "r²SCAN", "program": "our DFT code", "energy_above_hull_meV_per_atom": 0, "magnetic_order": "none"}, "run_times": {"this_property": ["Our DFT code, r²SCAN single point with Bader charges (10 atoms, 448 k-points): 43 s on 4 vCPUs (AMD EPYC)."]}}